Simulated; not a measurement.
{"formula": "C4H4CaO6", "space_group": "C2/c", "property": "point defect", "of": {"defect": "S on O's site", "site": ["O", "8f", 0.1048, 0.4605, 0.7988]}, "method": {"name": "r²SCAN+rVV10 supercell at one k-point, searched from several starting structures in PBEsol, relaxed in VASP, given its energies by single points in our DFT code, corrected for its size, and set against HSE06's band edges", "program": "VASP 6.6.1 for the supercells' structures, with our DFT code for their energies, our DFT code for the band edges and the permittivity, and pydefect 0.10.1 for the correction", "known_error": "This sort of defect wasn't checked systematically, but donors' levels deeper than 0.1 eV were 0.4 eV from measured ones on average, and anion vacancies' 0.6 eV; formation energies were 0.5 eV off for Schottky and Frenkel pairs, nearly all in halides, and a like calculation of neutral oxygen vacancies was 0.8 eV off. All those tests but the oxygen vacancies' had VASP's energies for the supercells, and not our DFT code's. The cells weren't relaxed again in our DFT code, which would usually change the energies only slightly. A capture's relaxation and emission peak are more sensitive to that."}, "notes": ["An electron that might trap itself beside it wasn't sought. Only the nearest neighbours are listed, so longer bonds may be left out. HSE06 often makes so wide a gap too narrow, by a few tenths of an eV or, in the widest, by over 2 eV, so levels may lie further from one edge or both than is given, and one just inside the true gap may be missed. The edges' error also passes into the formation energies of charged states, and of those with a shallow or localised carrier.", "The remaining notes are on the crystal's structure and ground state.", "The gap in r²SCAN+rVV10 is typically 20 to 30% too narrow, by our tests."], "caution": "Some of these results are doubtful; see the notes after them.", "values": {"host_band_gap_eV": 6.31, "stable_charges": [1, 0], "transition_levels": [{"charges": "+1/0", "above_valence_band_eV": 1.16, "below_conduction_band_eV": 5.15}], "formation_energy_with_fermi_level_at_valence_band_top_eV": {"+1": 0.06, "0": 1.21}, "formation_energy_with_fermi_level_in_mid_gap_eV": 1.21, "growth_for_these_energies": {"chemical_potentials_from_elements_at_0_K_eV": {"S": -0.18, "O": -2.08}, "in_equilibrium_with": ["the phases into which the crystal would decompose, in its place", "elemental C", "solid CO₂ from the Materials Project", "solid CaCO₃ from the Materials Project", "solid CaCO₃·6H₂O from the Materials Project", "solid CaSO₄ from the Materials Project"]}, "unpaired_electrons": {"+1": 1, "0": 0}, "capture_of_a_carrier": {"charge_before": 1, "captures": "electron", "zero_phonon_line_eV": 5.15, "relaxation_energy_eV": 1.07, "mean_phonon_energy_meV": 114, "huang_rhys_factor": null, "classical_barrier_to_nonradiative_capture_eV": 3.89, "emission_peak_if_radiative_eV": 4.08, "emission_width_at_300_K_eV": 0.83}}, "structure": {"cell": {"a": 17.462, "b": 7.839, "c": 9.404, "beta": 121.6}, "sites": [["Ca", "8f", 0.1249, 0.2308, 0.2989], ["H", "8f", 0.0745, 0.4044, 0.8511], ["H", "8f", 0.1313, 0.1044, 0.9347], ["H", "8f", 0.1549, 0.4186, 0.6509], ["H", "8f", 0.2298, 0.2237, 0.8866], ["C", "8f", 0.0262, 0.305, 0.5317], ["C", "8f", 0.1146, 0.351, 0.6906], ["C", "8f", 0.1656, 0.1863, 0.7763], ["C", "8f", 0.1886, 0.088, 0.6638], ["O", "8f", 0.0329, 0.2305, 0.419], ["O", "8f", 0.0482, 0.3393, 0.9859], ["O", "8f", 0.1048, 0.4605, 0.7988], ["O", "8f", 0.1152, 0.0805, 0.8193], ["O", "8f", 0.1695, 0.0676, 0.1419], ["O", "8f", 0.2261, 0.1683, 0.5999]], "relaxed_in": "r²SCAN+rVV10", "starting_structure": "a measured one from the Crystallography Open Database"}, "ground_state": {"method": "r²SCAN+rVV10", "program": "our DFT code", "energy_above_hull_meV_per_atom": 133, "magnetic_order": "none"}, "notes_on_the_results": {"notes": ["Charges from +2 to −2 were calculated, in a supercell of 120 atoms whose images lie 9.6 Å apart. There, at one mean-value k-point, away from Γ, VASP relaxed 17 defect structures with PBEsol, and then, with r²SCAN+rVV10, the best at each charge that the defect held. A relaxation stops, often at its first step in the second functional, once it is predicted to gain under 4 meV more in the first or 8 meV in the second, and that gain is counted. One that runs out of steps may have up to 50 meV left. The size correction (after Kumagai and Oba) uses a static permittivity of 4.7 to 5.5 by axis. Of three sites it is on the one that is lowest at a charge of 0, by 0.43 and 0.49 eV in PBEsol. Its other charges were started only there, and on another site its levels may differ. Of the six sites that O has, only three were calculated.", "Aligned by the mean electrostatic potential, HSE06's valence-band top lies 0.79 eV below r²SCAN+rVV10's, and its conduction-band bottom 0.56 eV above r²SCAN+rVV10's, whose gap is 4.96 eV with the supercell's settings. Unless it is said below, a deep level stays put while those edges move, so its depth changes by that edge's shift.", "The formation energies and levels are from single points in our DFT code with r²SCAN+rVV10, at the same k-point, on the structures that VASP relaxed: the perfect cell's and the defect's at charges of +2, +1 and 0. The elements' energies are our DFT code's too, as the chemical potentials are. The structures, the spins, the orbitals that decide which states count and the relaxation that follows a capture are VASP's. So are r²SCAN's own gap and band edges above, and the energy by which the perfect crystal traps a carrier, which therefore compares only roughly with the energies here.", "At a charge of 0, it has 1 H at 1.36 Å, where O had 1 H at 1.00 Å, and lies 0.5 Å off the site. At a charge of +1, with one unpaired electron and 68% of the atoms' spin on one S, it has 1 C at 1.76 Å and 1 H at 1.83 Å, where O had 1 H at 1.00 Å and 1 C at 1.41 Å, and one H atom has moved 0.9 Å away from the defect's site.", "By these energies the crystal can't form from H₂ and O₂ at 1000 K and 1 bar (−0.71 eV for H and −1.10 eV for O), so, of the growths that its competing phases allow, the one that needs the least of those gases is taken, whether or not it is the best. These energies put the crystal 133 meV per atom above its competing phases of other formulas, so it is taken as level with them, which narrows the chemical potentials' range or fixes them.", "At a charge of +1 the defect can capture an electron from the conduction-band bottom, which frees 5.15 eV. The atoms then move, by 3.2 amu^½ Å in mass-weighted distance, and give 1.07 eV to phonons, so the emission peaks at 4.08 eV. Of that relaxation, 0.33 eV is the correction for the cell's size, mostly for the ions' polarisation beyond it. The motion and its forces are only those within the cell. By the forces that set off that motion, the phonons' mean energy is 114 meV, and so the Huang–Rhys factor is 9.4. That makes the band 0.82 eV wide at half its height in the cold, and 0.83 eV at 300 K. The two states' parabolas cross 3.9 eV up, which is the classical barrier to capture without light. Any error in HSE06's gap passes into these energies. Stiff modes rule the phonons' mean energy, and far softer ones the atoms' motion, so that Huang–Rhys factor can't be trusted. The electron is taken from its band's edge, though by this method it first traps itself in this crystal, by 1.18 eV, which would lower the zero-phonon line by as much. In our tests in GaN, this method's emission peaks were 0.15 to 0.9 eV too low.", "These numbers aren't settled, and are only for information. With the Fermi level at the valence-band top, the formation energy came out at 1.80 eV at a charge of +2.", "No growth is in equilibrium with so unstable a crystal. Its own atoms' chemical potentials are on average 0.13 eV higher than those that are used, and one element's may be many times that, which would shift the formation energies, but not the levels. The supercell's shape and volume were held, and the strain around this S reaches its images, so the formation energies may be too high or too low."]}, "run_times": {"this_property": ["Our DFT code, r²SCAN single point, 2 runs (60 atoms): 9 s (24 k-points) and 16 s (72 k-points) on 16 vCPUs (AMD EPYC).", "Our DFT code, r²SCAN single point with band energies, 4 runs (60 atoms): from 12 s (24 k-points, bands at 15 k-points) to 33 s (24 k-points, bands at 64 k-points) on 16 vCPUs, summing to 75 s.", "Our DFT code, HSE06 single point (60 atoms, 16 k-points): 1.9 min on 16 vCPUs (AMD EPYC).", "Our DFT code, r²SCAN DFPT Γ-point phonons, permittivity and Born charges with their ground state (60 atoms, 24 k-points, further k-points of its own for the field's response): 5.1 min on 16 vCPUs (Intel Xeon).", "pydefect, finite-size charge corrections, 16 runs: 2 to 3 s each on 4 vCPUs (AMD EPYC), summing to 44 s.", "Our DFT code, r²SCAN+rVV10 single point, 4 runs (120 atoms, 1 k-point): from 24 s to 52 s (spin-polarised, charged cell) on 4 vCPUs (Intel Xeon), summing to 2.2 min.", "Our DFT code, r²SCAN+rVV10 single point with band energies (60 atoms, 36 k-points, bands at 4 k-points): 44 s on 4 vCPUs (Intel Xeon).", "Its runs, timed or not, include those on the perfect crystal, and any on an element, but not those behind its hull of competing phases."]}}